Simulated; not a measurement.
{"formula": "Y3Mg2Ga", "space_group": "P-3m1", "property": "relaxed structure and formation energy", "method": {"name": "r²SCAN", "program": "dft", "known_error": "On alloys and other crystals with few anions or none in our tests, it missed measured formation enthalpies by 0.05 eV per atom and volumes by 1.5% on average. Its competing phases and elements may have used any of our builds. Put on one zero, their energies agreed within 0.13 meV per atom in nine of ten, but about one magnetic run in fifty ended in another state."}, "notes": ["A learned potential took the relaxation's first steps, and DFT finished it. No distortion of lower symmetry was looked for, except any that an order of spins or orbitals brings, so the crystal may be unstable against one.", "The hull is built from a list of measured and predicted phases of these elements, in the same method. Most of those were relaxed by a learned potential and then loosely by DFT, which in a few left the potential's cell as it was.", "In our tests the cohesive energies of 22 transition metals missed by 0.4 eV per atom on average, and a compound carries its elements' errors in proportion.", "The states at the Fermi level are averaged over about 0.1 eV.", "A label such as Y1 counts that element's sites, in the structure's order.", "The formation energy is relative to hcp Y (ferromagnetic in r²SCAN, unlike the real metal; the moments lower that metal by about 40 meV per Y atom), hcp Mg and α-Ga.", "Our list of phases has no other structure of this formula, so none was compared."], "values": {"formation_energy_eV_per_atom": -0.297, "energy_above_hull_meV_per_atom": 44, "cohesive_energy_eV_per_atom": 3.4, "band_gap_eV": 0.0, "states_at_fermi_level_per_eV_per_atom": 0.81, "unenhanced_sommerfeld_coefficient_mJ_per_K2_per_mol_of_atoms": 1.92, "density_g_per_cm3": 4.16, "volume_Å3_per_atom": 25.62, "magnetic_order": "none", "dimensions_of_bonding": 3, "is_polar": false, "nearest_neighbours_Å": {"Y–Mg": 3.17, "Y–Ga": 3.18}, "neighbours": {"Y1": "6 Mg at 3.17 Å, 2 Ga at 3.23 Å and 6 Y at 3.77 Å", "Y2": "3 Ga at 3.18 Å, 5 Mg (1 at 3.19, 1 at 3.27 and 3 at 3.29 Å) and 6 Y (3 at 3.61 and 3 at 3.77 Å)", "Mg": "8 Y at 3.17 to 3.29 Å and 3 Mg at 3.57 Å", "Ga": "8 Y (6 at 3.18 and 2 at 3.23 Å) [cube]"}, "shortest_distances_of_other_pairs_Å": {"Mg–Ga": 3.79}, "lowest_mixture_of_other_formulas": [{"formula": "YMg", "space_group": "Pm-3m", "share_of_atoms": 0.556, "formation_energy_eV_per_atom": -0.112, "structure_is_from": "the Materials Project"}, {"formula": "Y3Ga2", "space_group": "I4/mcm", "share_of_atoms": 0.278, "formation_energy_eV_per_atom": -0.653, "structure_is_from": "the Materials Project"}, {"formula": "YMgGa", "space_group": "P-62m", "share_of_atoms": 0.167, "formation_energy_eV_per_atom": -0.58, "structure_is_from": "the Materials Project"}], "energy_above_that_mixture_meV_per_atom": 44}, "structure": {"cell": {"a": 5.245, "c": 6.453}, "sites": [["Y", "1a", 0, 0, 0], ["Y", "2d", "1/3", "2/3", 0.3475], ["Mg", "2d", "1/3", "2/3", 0.8537], ["Ga", "1b", 0, 0, 0.5]], "relaxed_in": "r²SCAN", "before_relaxation": {"source": "a calculated one from the Alexandria database", "space_group": "P-3m1", "cell": {"a": 5.246, "c": 6.449}, "sites": [["Y", "1a", 0, 0, 0], ["Y", "2d", "1/3", "2/3", 0.3452], ["Mg", "2d", "1/3", "2/3", 0.8506], ["Ga", "1b", 0, 0, 0.5]]}}, "notes_on_the_results": {"notes": ["The relaxed crystal is itself among the listed phases, one from Alexandria.", "No lower state came from starting with parallel or opposed spins."]}, "run_times": {"relaxation_and_ground_state": ["The learned potential PET-MAD, first guess at the structure, which DFT may not use (6 atoms): 16 s on 4 vCPUs (AMD EPYC).", "r²SCAN single point, 10 runs: from 6 s (6 atoms, 72 k-points, spin-polarised) to 18 s (6 atoms, 288 k-points, spin-polarised, light settings) on 4 vCPUs (AMD EPYC), summing to 1.9 min.", "r²SCAN single point (12 atoms, 144 k-points, spin-polarised, light settings): 13 s on 16 vCPUs (AMD EPYC).", "r²SCAN relaxation (6 atoms, 288 k-points, 5 steps): 9 s on 4 vCPUs (AMD EPYC).", "r²SCAN single point with band energies (6 atoms, 288 k-points, bands at 208 k-points): 18 s on 4 vCPUs (AMD EPYC).", "Together these used 14 vCPU-minutes."]}}